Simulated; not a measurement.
{"formula": "Cs2SrMnBr6", "space_group": "P-3m1", "property": "effective masses", "method": {"name": "r²SCAN+U+rVV10 without spin–orbit coupling or phonons, as the bare bands' conductivity masses, averaged over each edge's carriers at 300 K", "program": "The DFT code and BoltzTraP2 26.3.1"}, "notes": ["A carrier's mass is the harmonic mean over directions.", "The distance to the next band is the least at one k-point, among the states within 0.1 eV of the edge.", "The masses are averaged over magnetic domains.", "The moments are held in their order, which a real crystal may have lost at 300 K. Another order, even of nearly the same energy, can halve or double a heavy mass.", "Values are capped at 50 mₑ. A heavier mass is only rough, and the interpolation's noise can make it far too light.", "These masses can depend strongly on the U, and with the same U two codes differed by a quarter in one of our tests. Real carriers in such a crystal may hop as small polarons, which are left out.", "The remaining notes are on the crystal's structure and ground state.", "In our tests on five chlorides and bromides, the gap in r²SCAN with a U was up to 1.5 eV too narrow.", "r²SCAN+U+rVV10 can choose the wrong magnetic order, or give one to a crystal that really has none."], "caution": "Some of these results are doubtful; see the notes after them.", "structure": {"cell": {"a": 7.696, "c": 7.119}, "sites": [["Cs", "2d", "1/3", "2/3", 0.2945], ["Sr", "1a", 0, 0, 0], ["Mn", "1b", 0, 0, 0.5], ["Br", "6i", 0.1668, 0.8332, 0.7202]], "relaxed_in": "r²SCAN+U+rVV10 (U = 1.7 eV on Mn)", "starting_structure": "a calculated one from the Alexandria database"}, "values": {"electron_mass_mₑ": 7.0, "electron_masses_by_direction_mₑ": {"in the ab plane": 8.6, "along c": 5.1}, "electron_density_of_states_mass_mₑ": 3.4, "effective_density_of_conduction_states_at_300_K_per_cm3": 1.6e+20, "distance_to_the_next_conduction_band_of_its_spin_eV": 0.19, "hole_mass_mₑ": 2.1, "hole_masses_by_direction_mₑ": {"in the ab plane": 1.4, "along c": "over 50"}, "hole_density_of_states_mass_mₑ": 4.8, "effective_density_of_valence_states_at_300_K_per_cm3": 2.6e+20, "distance_to_the_next_valence_band_of_its_spin_eV": 0.1}, "ground_state": {"method": "r²SCAN+U+rVV10", "program": "dft", "energy_above_hull_meV_per_atom": 45, "magnetic_order": "antiferromagnetic"}, "notes_on_the_results": {"notes": ["Holes: 1.40 mₑ in the ab plane and 80 along c, with a harmonic mean of 2.08. Their density-of-states mass, with all bands and valleys, is 4.77 mₑ. At the edge's own wavevector, the next band of its spin lies 0.30 eV lower. Among the states within 0.1 eV of the edge, that vertical distance falls to about 0.10 eV.", "The magnetic cell is twice as large as the crystal's primitive cell. That folds the bands, so the next band can be the same one, brought from another wavevector.", "The remaining notes are on the crystal's structure and ground state.", "The spins lie 7.1 Å or more apart and hardly couple, so they would be paramagnetic at all but the lowest temperatures."], "on_the_method": {"known_error": "We have no test on magnets or on bands as narrow as its electrons', whose masses depend strongly on the functional and the U, and whose real carriers often hop as small polarons."}}, "run_times": {"this_property": ["r²SCAN+U+rVV10 single point with band energies, 5 runs (20 atoms, 72 k-points, spin-polarised): from 25 s (bands at 32 k-points) to 2.4 min (bands at 320 k-points) on 16 vCPUs, summing to 8.6 min.", "BoltzTraP2, band interpolation and Boltzmann transport (20 atoms, 12 bands, 438 irreducible k-points): 4 s on 4 vCPUs (Intel Xeon).", "Together these used 2.3 vCPU-hours."]}}